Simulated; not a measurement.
{"formula": "NiSc2TiO6", "space_group": "R3", "property": "effective masses", "method": {"name": "r²SCAN+U without spin–orbit coupling or phonons, as the bare bands' conductivity masses, averaged over each edge's carriers at 300 K", "program": "The DFT code and BoltzTraP2 26.3.1"}, "notes": ["A carrier's mass is the harmonic mean over directions.", "The distance to the next band is the least at one k-point, among the states within 0.1 eV of the edge.", "The moments are held in their order, which a real crystal may have lost at 300 K. Another order, even of nearly the same energy, can halve or double a heavy mass.", "These masses can depend strongly on the U, and with the same U two codes differed by a quarter in one of our tests. Real carriers in such a crystal may hop as small polarons, which are left out.", "The remaining notes are on the crystal's structure and ground state.", "In our tests on oxides of divalent Mn or Ni, the gap in r²SCAN with a U was mostly too narrow, by up to 1.8 eV.", "r²SCAN+U can choose the wrong magnetic order, or give one to a crystal that really has none."], "caution": "Some of these results are doubtful; see the notes after them.", "structure": {"cell": {"a": 5.196, "c": 13.939}, "sites": [["Ni", "3a", 0, 0, 0], ["Sc", "3a", 0, 0, 0.2104], ["Sc", "3a", 0, 0, 0.7069], ["Ti", "3a", 0, 0, 0.4992], ["O", "9b", 0.0084, 0.371, 0.7697], ["O", "9b", 0.0099, 0.7124, 0.599]], "relaxed_in": "r²SCAN+U (U = 2.4 eV on Ni and 1.4 eV on Ti)", "starting_structure": "a calculated one from the Alexandria database"}, "values": {"electron_mass_mₑ": 6.2, "electron_masses_by_direction_mₑ": {"in the ab plane": 5.0, "along c": 12}, "electron_density_of_states_mass_mₑ": 11, "effective_density_of_conduction_states_at_300_K_per_cm3": 9.6e+20, "distance_to_the_next_conduction_band_of_its_spin_eV": 0.03, "hole_mass_mₑ": 13, "hole_masses_by_direction_mₑ": {"in the ab plane": 13, "along c": 12}, "hole_density_of_states_mass_mₑ": 22, "effective_density_of_valence_states_at_300_K_per_cm3": 2.6e+21, "distance_to_the_next_valence_band_of_its_spin_eV": 0.0}, "ground_state": {"method": "r²SCAN+U", "program": "dft", "energy_above_hull_meV_per_atom": 24, "magnetic_order": "antiferromagnetic"}, "notes_on_the_results": {"notes": ["The magnetic cell is twice as large as the crystal's primitive cell. That folds the bands, so the next band can be the same one, brought from another wavevector."], "on_the_method": {"known_error": "We have no test on magnets or on bands as narrow as its electrons' and holes', whose masses depend strongly on the functional and the U, and whose real carriers often hop as small polarons."}}, "run_times": {"this_property": ["r²SCAN+U single point with band energies, 6 runs (20 atoms, 196 k-points, spin-polarised): from 18 s (bands at 2 k-points) to 93 s (bands at 320 k-points) on 16 vCPUs (AMD EPYC), summing to 5.8 min.", "BoltzTraP2, band interpolation and Boltzmann transport (20 atoms, 22 bands, 380 irreducible k-points): 13 s on 4 vCPUs (AMD EPYC).", "Together these used 93 vCPU-minutes."]}}